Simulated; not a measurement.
{"formula": "Ba2InSe4", "space_group": "P2_1/m", "property": "band gap", "method": {"name": "HSE06, without phonons or spin–orbit coupling, but for the values that name the coupling", "program": "dft", "known_error": "In our tests HSE06 closed several narrow gaps, of up to 0.3 eV, and an optical one of 0.75 eV. A zero can also be false where the real crystal has a lower symmetry."}, "notes": ["The calculation keeps the crystal's symmetry, so it could miss a gap that needs orbitals or charges to order, or atoms to pair."], "values": {"band_gap_eV": 0.0, "band_gap_with_spin_orbit_eV": 0.0}, "structure": {"cell": {"a": 7.746, "b": 6.269, "c": 9.426, "beta": 107.98}, "sites": [["Ba", "2e", 0.2268, 0.25, 0.4371], ["Ba", "2e", 0.2612, 0.25, 0.9352], ["In", "2e", 0.7626, 0.25, 0.8144], ["Se", "2e", 0.9194, 0.25, 0.0938], ["Se", "2e", 0.9277, 0.25, 0.619], ["Se", "4f", 0.4917, 0.5201, 0.7388]], "relaxed_in": "r²SCAN+rVV10", "starting_structure": "a calculated one from the Alexandria database"}, "ground_state": {"method": "r²SCAN+rVV10", "program": "dft", "energy_above_hull_meV_per_atom": 45, "band_gap_eV": 0.0, "magnetic_order": "none"}, "notes_on_the_results": {"notes": ["When HSE06 is made self-consistent with spin–orbit coupling, there is still no gap.", "The remaining notes are on the crystal's structure and ground state.", "Another structure of this formula, one built by analogy with a form of Ba₂InS₄, in space group P-1, lies 43 meV per atom below the crystal."]}, "run_times": {"this_property": ["HSE06 single point with band energies (14 atoms, 36 k-points, bands at 7 k-points): 27 s on 32 vCPUs (Intel Xeon).", "r²SCAN+SOC single point with band energies (14 atoms, 72 k-points, with a search for the band edges over many further k-points): 21 s on 16 vCPUs (AMD EPYC).", "HSE06+SOC single point with band energies (14 atoms, 36 k-points, bands at 1 k-point): 3.1 min on 16 vCPUs (AMD EPYC).", "r²SCAN single point (14 atoms, 24 k-points): 19 s on 4 vCPUs (Intel Xeon).", "r²SCAN single point (14 atoms, 200 k-points): 10 s on 16 vCPUs (AMD EPYC).", "r²SCAN single point with band energies (14 atoms, 120 k-points, bands at 180 k-points): 69 s on 16 vCPUs (Intel Xeon).", "Together these used 93 vCPU-minutes."]}}